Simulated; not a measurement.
{"formula": "K3AlAs2", "space_group": "P-1", "property": "point defect", "of": {"defect": "Se on As's site", "site": ["As", "2i", 0.1337, 0.9061, 0.54]}, "method": {"name": "r²SCAN+rVV10 supercell at one k-point, searched from several starting structures in PBEsol, corrected for its size, and set against HSE06's band edges", "program": "VASP 6.6.1, with our DFT code for the band edges and the permittivity, and pydefect 0.10.1 for the correction"}, "notes": ["Only the nearest neighbours are listed, so longer bonds may be left out."], "caution": "Some of these results are doubtful; see the notes after them.", "structure": {"cell": {"a": 8.983, "b": 12.05, "c": 15.443, "alpha": 96.96, "beta": 106.77, "gamma": 108}, "sites": [["K", "2i", 0.0122, 0.2611, 0.317], ["K", "2i", 0.0182, 0.101, 0.6941], ["K", "2i", 0.0698, 0.3923, 0.5897], ["K", "2i", 0.1531, 0.5812, 0.9757], ["K", "2i", 0.1701, 0.0747, 0.1562], ["K", "2i", 0.2157, 0.5809, 0.257], ["K", "2i", 0.3061, 0.8743, 0.9796], ["K", "2i", 0.3323, 0.7443, 0.6179], ["K", "2i", 0.3847, 0.3994, 0.8519], ["K", "2i", 0.3994, 0.8793, 0.4155], ["K", "2i", 0.4198, 0.0698, 0.7543], ["K", "2i", 0.4643, 0.4178, 0.3086], ["Al", "2i", 0.0867, 0.2318, 0.9468], ["Al", "2i", 0.1683, 0.1109, 0.5098], ["Al", "2i", 0.4173, 0.3559, 0.5088], ["Al", "2i", 0.4287, 0.2815, 0.0771], ["As", "2i", 0.1337, 0.9061, 0.54], ["As", "2i", 0.172, 0.7942, 0.1586], ["As", "2i", 0.2269, 0.373, 0.0948], ["As", "2i", 0.2775, 0.1284, 0.9315], ["As", "2i", 0.2852, 0.5112, 0.4614], ["As", "2i", 0.3023, 0.6635, 0.8147], ["As", "2i", 0.3071, 0.1582, 0.3916], ["As", "2i", 0.3661, 0.2797, 0.646]], "relaxed_in": "r²SCAN+rVV10", "starting_structure": "a measured one from the Crystallography Open Database"}, "values": {"host_band_gap_eV": 1.16, "stable_charges": [1, 0], "transition_levels": [{"charges": "+1/0", "above_valence_band_eV": 1.12, "below_conduction_band_eV": 0.03, "kind": "shallow donor"}], "formation_energy_with_fermi_level_at_valence_band_top_eV": {"+1": -0.3, "0": 0.82, "-1": 2.31}, "formation_energy_with_fermi_level_in_mid_gap_eV": 0.28, "growth_for_these_energies": {"favours_the_defect": "most", "chemical_potentials_from_elements_at_0_K_eV": {"Se": -3.59, "As": -1.78}, "in_equilibrium_with": ["elemental Al", "solid K₃Al₂As₃ from the Materials Project", "solid K₂Se from the Materials Project"]}}, "ground_state": {"method": "r²SCAN+rVV10", "program": "our DFT code", "energy_above_hull_meV_per_atom": 0, "magnetic_order": "none"}, "notes_on_the_results": {"notes": ["Charges from +1 to −1 were calculated, in a supercell of 96 atoms whose images lie 12.6 Å apart. There, at one mean-value k-point, away from Γ, VASP relaxed 13 defect structures with PBEsol, and then, with r²SCAN+rVV10, the best at each charge that the defect held. A relaxation stops, often at its first step in the second functional, once it is predicted to gain under 4 meV more in the first or 8 meV in the second, and that gain is counted. One that runs out of steps may have up to 50 meV left. The size correction (after Kumagai and Oba) uses a static permittivity of 9.0 to 13.5 by axis. Of three sites it is on the one that is lowest at a charge of +1, by 0.00 and 0.40 eV in PBEsol. Its other charges were started only there, and on another site its levels may differ. Of the eight sites that As has, only three were calculated.", "Aligned by the mean electrostatic potential, HSE06's valence-band top lies 0.24 eV below r²SCAN+rVV10's, and its conduction-band bottom 0.10 eV above r²SCAN+rVV10's, whose gap is 0.81 eV with the supercell's settings. Unless it is said below, a deep level stays put while those edges move, so its depth changes by that edge's shift.", "The level (+1/0) is shallow: no deeper state of its electron was found by a search that began in PBEsol, and a hydrogen-like model with a calculated band mass of 0.26 free-electron masses binds it by roughly 0.031 eV. No negative state was found to be stable in the gap (though the crossing (+1/−1) lies only 0.15 eV inside the conduction band).", "At a charge of +1, it has 2 Al at 2.59 Å and 6 K at 3.18 to 3.66 Å, where As had 2 Al at 2.52 Å and 6 K at 3.15 to 3.53 Å.", "At a charge of −1 it or the atoms near it can rearrange, but the best such structure that was found misses being stable by 0.34 eV where it comes nearest: it has 2 Al at 2.58 to 2.62 Å and 6 K at 3.17 to 3.65 Å, where As had 2 Al at 2.52 Å and 7 K at 3.15 to 3.72 Å (of which 1 K is now 3.72 Å away), and 5 K atoms have moved 0.6 to 0.8 Å off their sites.", "At a charge of −1 the extra electrons spread widely from each of the search's usual starting structures that settled in PBEsol, whose conduction band lies too low. So four distorted starting structures were relaxed again at a k-point where that band lies 0.38 eV higher. None gave a settled structure with those electrons localised in the gap. A DX centre isn't ruled out.", "With the Fermi level less than 0.30 eV above the valence-band top its energy is below zero, so it would form until it had pushed the Fermi level back.", "Another form of this crystal is 3 meV per atom lower, so this one may be unstable to a distortion that this supercell can't hold.", "The remaining notes are on the crystal's structure and ground state.", "At its size, the gap in r²SCAN+rVV10 is typically 20 to 40% too narrow, by our tests, and can be under half the real one."], "on_the_method": {"known_error": "Twenty donors' levels were 0.15 eV from measured ones on average, but the seven deeper than 0.1 eV were 0.4 off and the worst 1.4; formation energies were 0.5 eV off for Schottky and Frenkel pairs, nearly all in halides, and a like calculation of neutral oxygen vacancies was 0.8 eV off."}}, "run_times": {"this_property": ["Our DFT code, r²SCAN single point, 2 runs (48 atoms): 19 s (8 k-points) and 29 s (30 k-points) on 16 vCPUs.", "Our DFT code, r²SCAN single point with band energies, 3 runs (48 atoms, 18 k-points): from 20 s (bands at 7 k-points) to 2.4 min (bands at 94 k-points) on 16 vCPUs, summing to 3.6 min.", "Our DFT code, HSE06 single point (48 atoms, 4 k-points): 14 min on 32 vCPUs (Intel Xeon).", "Our DFT code, r²SCAN DFPT Γ-point phonons, permittivity and Born charges with their ground state (48 atoms, 18 k-points, further k-points of its own for the field's response): 93 min on 16 vCPUs (Intel Xeon).", "pydefect, finite-size charge corrections, 12 runs: 2 to 3 s each on 4 vCPUs (AMD EPYC), summing to 28 s.", "Its runs, timed or not, include those on the perfect crystal, and any on an element, but not those behind its hull of competing phases."]}}